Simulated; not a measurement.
{"formula": "Sc2I3Br", "space_group": "C2/m", "property": "band gap", "method": {"name": "HSE06, without phonons or spin–orbit coupling, but for the values that name the coupling", "program": "dft", "known_error": "We have no test on such magnets, and in our tests on 44 magnetic insulators of 3d metals HSE06 missed the measured gap by 0.7 eV on average."}, "notes": ["The least direct gap is taken within one spin.", "HSE06's band edges were sought on its k-mesh, at points where the ground state's bands lie at or near their edges, and where its own levels pointed to a narrower gap. So a place that symmetry doesn't fix is usually taken from those bands, and is only rough.", "That is with the moments along c, and is only an estimate, since a magnet's band edges may be other states in the two methods.", "Coordinates of k are in the reciprocal axes of the conventional cell.", "The remaining notes are on the crystal's structure and ground state.", "r²SCAN+rVV10 can choose the wrong magnetic order, or give one to a crystal that really has none."], "caution": "The crystal's structure or ground state is in some doubt; see the notes after the results.", "values": {"band_gap_eV": 0.37, "gap_type": "between opposite spins", "valence_top_at": "near k = (0.97, 0.12, −0.02)", "conduction_bottom_at": "near k = (0.98, 0.1, 0.02)", "least_direct_gap_eV": 0.58, "least_direct_gap_at": "near k = (0.97, 0.12, −0.02)", "band_gap_with_spin_orbit_eV": 0.36, "sizes_of_the_largest_moments_within_atomic_spheres_μB": {"Sc": 0.58}}, "structure": {"cell": {"a": 17.933, "b": 3.945, "c": 13.478, "beta": 125.73}, "sites": [["Sc", "4i", 0.2447, 0, 0.1009], ["Sc", "4i", 0.2519, 0, 0.6049], ["I", "4i", 0.1303, 0, 0.2011], ["I", "4i", 0.3913, 0, 0.5554], ["I", "4i", 0.3923, 0, 0.0726], ["Br", "4i", 0.1594, 0, 0.7228]], "relaxed_in": "r²SCAN+rVV10", "starting_structure": "a calculated one from the Alexandria database"}, "ground_state": {"method": "r²SCAN+rVV10", "program": "dft", "energy_above_hull_meV_per_atom": 6, "band_gap_eV": 0.22, "band_gap_with_spin_orbit_eV": 0.21, "magnetic_order": "ferrimagnetic"}, "notes_on_the_results": {"notes": ["The valence top is in the spin of the positive moments, and the conduction bottom in the other.", "At their nearest, the two edges' k-points lie 0.04 Å⁻¹ apart.", "The gap with spin–orbit coupling is HSE06's, less the 0.01 eV that the coupling takes from the gap in r²SCAN+rVV10 on this structure.", "The coupling changes the ground state's gap by at most a third, and on average narrows its direct gaps by under a third of the least one, so the bands are taken not to be inverted by it.", "The remaining notes are on the crystal's structure and ground state.", "The crystal's relaxation moved far from the starting structure.", "Its opposed Sc moments are equal, as in an antiferromagnet, and it counts as ferrimagnetic only because no symmetry relates their sites."]}, "run_times": {"this_property": ["HSE06 single point with band energies, 3 runs (12 atoms, 24 k-points, spin-polarised): from 1.9 min (bands at 14 k-points) to 3.0 min (bands at 15 k-points) on 16 vCPUs (Intel Xeon), summing to 7.2 min."]}}